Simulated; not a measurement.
{"formula": "ZnO", "space_group": "P6_3mc", "property": "relaxed structure and ground state", "method": {"name": "optB88-vdW", "program": "VASP 6.6.1", "in_general": "The crystal is relaxed with density functional theory in VASP, a plane-wave PAW code, using optB88-vdW, a nonlocal van der Waals functional, with spin. DFT starts from a learned potential's guess (PET-MAD or PET-OMat) where that lies near the starting structure, and from the starting structure too where the guess goes far. A few collinear magnetic orders are tried wherever a moment survives, and the relaxation keeps the starting symmetry unless such an order lowers it. All this is at 0 K, for perfectly ordered crystals, without zero-point energy, spin–orbit coupling or a Hubbard U. VASP gives the energies, forces and stresses, and our own optimiser moves the atoms and the cell, with the stress corrected for the finite cutoff."}, "structure": {"cell": {"a": 3.262, "c": 5.278}, "sites": [["Zn", "2b", "1/3", "2/3", 0], ["O", "2b", "1/3", "2/3", 0.3783]], "relaxed_in": "optB88-vdW", "starting_structure": "a measured one from the Crystallography Open Database", "before_relaxation": {"space_group": "P6_3mc", "cell": {"a": 3.249, "c": 5.206}, "sites": [["Zn", "2b", "1/3", "2/3", 0], ["O", "2b", "1/3", "2/3", 0.379]]}}, "values": {"volume_Å3_per_atom": 12.16, "density_g_per_cm3": 5.56, "formation_energy_eV_per_atom": -1.626, "band_gap_eV": 0.82, "least_direct_gap_eV": 0.82, "magnetic_order": "none"}, "measured": ["Measured at 298 K: a = 3.249 Å and c = 5.206 Å (Schreyer et al., Journal of Applied Crystallography, 2014; COD 2300450). The relaxed volume is 2.2% larger. In the measured cell, the relaxed fractional coordinates put every atom within 0.01 Å of its measured place."], "notes_on_the_results": {"notes": ["Relaxed ZnO: space group P6_3mc, 4 atoms in the primitive cell, 12.16 Å³ per atom, 5.56 g/cm³", "Neighbours: Zn has 4 O (3 at 1.99 and 1 at 2.00 Å) [ZnO₄ tetrahedron]. O has 4 Zn (3 at 1.99 and 1 at 2.00 Å). The shortest Zn–Zn distance is 3.24 Å.", "Formation energy: −1.626 eV per atom, from hcp Zn (space group P6_3/mmc) and O₂ molecules.", "Magnetism: no moments survive from a start with parallel spins.", "Band gap (optB88-vdW): 0.82 eV, direct, at Γ."]}, "run_times": {"this_calculation": ["VASP, optB88-vdW single point, 3 runs (4 atoms): from 18 s (600 k-points) to 26 s (486 k-points) on 16 vCPUs (AMD EPYC), summing to 67 s.", "The learned potential PET-OMat, finite-difference Hessian to precondition DFT's relaxation (4 atoms): 8 s on 4 vCPUs (AMD EPYC).", "VASP, optB88-vdW relaxation (4 atoms, 245 k-points, 3 steps): 35 s on 16 vCPUs (AMD EPYC).", "VASP, optB88-vdW single point with band energies (4 atoms, 486 k-points, bands at 191 k-points): 39 s on 16 vCPUs (AMD EPYC).", "Together these used 38 vCPU-minutes."]}}